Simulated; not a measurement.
{"formula": "ZnAl2Te4", "space_group": "I-4", "property": "self-trapping of a carrier as a small polaron", "of": {"carrier": "hole"}, "method": {"name": "r²SCAN+rVV10 supercell at one k-point, searched from several distortions in PBEsol, with the carrier's self-interaction avoided by taking its energy from an orbital of the distorted, neutral cell and its forces from a run with a twentieth of it", "program": "VASP 6.6.1, with our DFT code for the permittivities", "known_error": "In 34 cases in oxides and halides, of which only three were free holes, it agreed with measurement on whether a carrier traps itself."}, "notes": ["A starting distortion around a single atom was calculated for Te, and for no other element.", "The values leave out spin–orbit coupling.", "The remaining notes are on the crystal's structure and ground state.", "The gap in r²SCAN+rVV10 is typically 20 to 30% too narrow, by our tests.", "With spin–orbit coupling a gap in r²SCAN+rVV10 is usually too narrow, so it needn't be nearer the real one than the gap without."], "values": {"trapping_energy_eV": 0.0}, "structure": {"cell": {"a": 6, "c": 11.829}, "sites": [["Zn", "2a", 0, 0, 0], ["Al", "2b", 0, 0, 0.5], ["Al", "2c", 0, 0.5, 0.25], ["Te", "8g", 0.2349, 0.2617, 0.6328]], "relaxed_in": "r²SCAN+rVV10", "starting_structure": "a calculated one from the Materials Project"}, "ground_state": {"method": "r²SCAN+rVV10", "program": "our DFT code", "energy_above_hull_meV_per_atom": 0, "magnetic_order": "none"}, "notes_on_the_results": {"notes": ["The supercell has 56 atoms, and its images lie 12.0 Å apart. In that cell, at one mean-value k-point, away from Γ, VASP relaxed three starting distortions with PBEsol, in which none bound the hole, and then the likeliest of them with r²SCAN+rVV10. In r²SCAN+rVV10, at that k-point, the undistorted cell's highest filled orbital is 91% on Te and 6% on Zn, counting only what lies within spheres about the atoms.", "No self-trapped hole was found. From the likeliest starting structure it spread too far to count as localised in both functionals, even when the forces that it exerts on the atoms were artificially increased. So the trapping energy is given as 0. A large polaron, wider than the cell, isn't ruled out."]}, "run_times": {"this_property": ["Our DFT code, r²SCAN single point, 2 runs (7 atoms): 8 s (4×4×4 k-mesh) and 13 s (200 k-points) on 4 vCPUs (AMD EPYC).", "Our DFT code, r²SCAN single point with band energies, 2 runs (7 atoms, 4×4×4 k-mesh): 14 s (bands at 41 k-points) and 15 s (bands at 62 k-points) on 4 vCPUs (AMD EPYC).", "Our DFT code, r²SCAN DFPT Γ-point phonons, permittivity and Born charges with their ground state (7 atoms, 75 k-points, 7×7×7 k-mesh for the density and further k-points of its own for the field's response): 44 s on 16 vCPUs (AMD EPYC).", "pydefect, finite-size charge corrections: 2 s on 4 vCPUs (AMD EPYC)."]}}